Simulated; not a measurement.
{"formula": "MgAuGa5", "space_group": "P4/mmm", "property": "relaxed structure and formation energy", "method": {"name": "r²SCAN", "program": "dft", "known_error": "On alloys and other crystals with few anions or none in our tests, it missed measured formation enthalpies by 0.05 eV per atom and volumes by 1.5% on average. Its competing phases and elements may have used any of our builds. Put on one zero, their energies agreed within 0.13 meV per atom in nine of ten, but about one magnetic run in fifty ended in another state."}, "notes": ["A learned potential took the relaxation's first steps, and DFT finished it. No distortion of lower symmetry was looked for, except any that an order of spins or orbitals brings, so the crystal may be unstable against one.", "The values with spin–orbit coupling rest on a further run, with no atom moved. All the others leave it out.", "The hull is built from a list of measured and predicted phases of these elements, in the same method. Most of those were relaxed by a learned potential and then loosely by DFT, which in a few left the potential's cell as it was.", "In our tests the cohesive energies of 22 transition metals missed by 0.4 eV per atom on average, and a compound carries its elements' errors in proportion.", "The states at the Fermi level are averaged over about 0.1 eV.", "A label such as Ga1 counts that element's sites, in the structure's order.", "The formation energy is relative to hcp Mg, fcc Au and α-Ga.", "Our list of phases has no other structure of this formula, so none was compared."], "structure": {"cell": {"a": 4.379, "c": 6.782}, "sites": [["Mg", "1a", 0, 0, 0], ["Au", "1b", 0, 0, 0.5], ["Ga", "1c", 0.5, 0.5, 0], ["Ga", "4i", 0, 0.5, 0.2754]], "relaxed_in": "r²SCAN", "before_relaxation": {"source": "a calculated one from the Alexandria database", "space_group": "P4/mmm", "cell": {"a": 4.504, "c": 6.725}, "sites": [["Mg", "1a", 0, 0, 0], ["Au", "1b", 0, 0, 0.5], ["Ga", "1c", 0.5, 0.5, 0], ["Ga", "4i", 0, 0.5, 0.2727]]}}, "values": {"formation_energy_eV_per_atom": -0.043, "energy_above_hull_meV_per_atom": 148, "cohesive_energy_eV_per_atom": 2.8, "band_gap_eV": 0.0, "states_at_fermi_level_per_eV_per_atom": 0.36, "unenhanced_sommerfeld_coefficient_mJ_per_K2_per_mol_of_atoms": 0.85, "density_g_per_cm3": 7.28, "volume_Å3_per_atom": 18.58, "magnetic_order": "none", "formation_energy_with_spin_orbit_eV_per_atom": -0.052, "band_gap_with_spin_orbit_eV": 0.0, "states_at_fermi_level_with_spin_orbit_per_eV_per_atom": 0.37, "dimensions_of_bonding": 3, "is_polar": false, "nearest_neighbours_Å": {"Au–Ga": 2.67, "Ga–Ga": 2.88, "Mg–Ga": 2.88}, "neighbours": {"Mg": "12 Ga (8 at 2.88 and 4 at 3.10 Å)", "Au": "8 Ga at 2.67 Å [cube]", "Ga1": "8 Ga at 2.88 Å and 4 Mg at 3.10 Å [cuboctahedron]", "Ga2": "2 Au at 2.67 Å, 2 Mg at 2.88 Å and 7 Ga (2 at 2.88, 1 at 3.05 and 4 at 3.10 Å)"}, "shortest_distances_of_other_pairs_Å": {"Mg–Au": 3.39}, "lowest_mixture_of_other_formulas": [{"formula": "Ga", "share_of_atoms": 0.571}, {"formula": "MgAuGa", "space_group": "P-62m", "share_of_atoms": 0.429, "formation_energy_eV_per_atom": -0.447, "structure_is_from": "the Materials Project"}], "energy_above_that_mixture_meV_per_atom": 148}, "notes_on_the_results": {"notes": ["No moments survive from a start with parallel spins."]}, "run_times": {"relaxation_and_ground_state": ["The learned potential PET-MAD, first guess at the structure, which DFT may not use (7 atoms): 10 s on 4 vCPUs (Intel Xeon).", "r²SCAN single point, 4 runs (7 atoms): from 6 s (256 k-points, light settings) to 10 s (640 k-points) on 4 vCPUs (AMD EPYC), summing to 31 s.", "r²SCAN relaxation (7 atoms, 294 k-points, 8 steps): 17 s on 4 vCPUs (AMD EPYC).", "r²SCAN relaxation (7 atoms, 640 k-points, 8 steps): 10 s on 16 vCPUs (AMD EPYC).", "r²SCAN single point with band energies (7 atoms, 384 k-points, bands at 160 k-points): 17 s on 4 vCPUs (AMD EPYC).", "r²SCAN single point with density of states (7 atoms, 245 k-points, 1,960-point k-mesh for the density of states): 13 s on 4 vCPUs (AMD EPYC).", "r²SCAN+SOC single point with density of states (7 atoms, 245 k-points, 1,960-point k-mesh for the density of states): 18 s on 16 vCPUs (AMD EPYC).", "Together these used 13 vCPU-minutes."]}}